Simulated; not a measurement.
{"formula": "La2Ga2Si", "space_group": "Cmcm", "property": "relaxed structure and formation energy", "method": {"name": "r²SCAN", "program": "dft", "known_error": "On alloys and other crystals with few anions or none in our tests, it missed measured formation enthalpies by 0.05 eV per atom and volumes by 1.5% on average. Its competing phases and elements may have used one too. Put on one zero, their energies agreed within 0.13 meV per atom in nine of ten, but about one magnetic run in fifty ended in another state."}, "notes": ["A learned potential took the relaxation's first steps, and DFT finished it. No distortion of lower symmetry was looked for, except any that an order of spins or orbitals brings, so the crystal may be unstable against one.", "The hull is built from a list of measured and predicted phases of these elements, in the same method. Most of those were relaxed by a learned potential and then loosely by DFT, which in a few left the potential's cell as it was.", "The states at the Fermi level are averaged over about 0.1 eV.", "A label such as La1 counts that element's sites, in the structure's order.", "The formation energy is relative to double hcp La, α-Ga and diamond Si.", "Our list of phases has no other structure of this formula, so none was compared.", "r²SCAN can give a metal moments that are too large, or that the real one lacks, and can choose the wrong order."], "caution": "Some of these results are doubtful; see the notes after them.", "structure": {"cell": {"a": 4.163, "b": 26.423, "c": 4.482}, "sites": [["La", "4c", 0, 0.0732, 0.25], ["La", "4c", 0, 0.7043, 0.25], ["Ga", "4c", 0, 0.3828, 0.25], ["Ga", "4c", 0, 0.4773, 0.25], ["Si", "4c", 0, 0.8295, 0.25]], "relaxed_in": "r²SCAN", "before_relaxation": {"source": "a calculated one from the Open Quantum Materials Database", "space_group": "Cmcm", "cell": {"a": 4.125, "b": 26.531, "c": 4.503}, "sites": [["La", "4c", 0, 0.0749, 0.25], ["La", "4c", 0, 0.7045, 0.25], ["Ga", "4c", 0, 0.3816, 0.25], ["Ga", "4c", 0, 0.4771, 0.25], ["Si", "4c", 0, 0.8273, 0.25]]}}, "values": {"formation_energy_eV_per_atom": -0.807, "energy_above_hull_meV_per_atom": 9, "cohesive_energy_eV_per_atom": 4.45, "band_gap_eV": 0.0, "states_at_fermi_level_per_eV_per_atom": 0.47, "unenhanced_sommerfeld_coefficient_mJ_per_K2_per_mol_of_atoms": 1.1, "density_g_per_cm3": 6.0, "volume_Å3_per_atom": 24.65, "magnetic_order": "ferromagnetic", "kind_of_order_is_decided_in_this_method": false, "net_moment_μB_per_formula_unit": 0.51, "dimensions_of_bonding": 3, "is_polar": false, "nearest_neighbours_Å": {"Ga–Ga": 2.5, "Ga–Si": 2.51, "La–Si": 3.19, "La–Ga": 3.21}, "neighbours": {"La1": "10 Ga (4 at 3.27, 2 at 3.28 and 4 at 3.34 Å) and 2 Si at 3.41 Å", "La2": "5 Si (4 at 3.19 and 1 at 3.31 Å), 2 Ga at 3.21 Å and 4 La at 3.90 Å", "Ga1": "1 Ga at 2.50 Å, 2 Si at 2.51 Å and 6 La (2 at 3.21 and 4 at 3.27 Å)", "Ga2": "3 Ga (1 at 2.50 and 2 at 2.54 Å) and 6 La (2 at 3.28 and 4 at 3.34 Å)", "Si": "2 Ga at 2.51 Å (112° apart) and 7 La (4 at 3.19, 1 at 3.31 and 2 at 3.41 Å)"}, "lowest_mixture_of_other_formulas": [{"formula": "LaGa2", "space_group": "P6/mmm", "share_of_atoms": 0.6, "formation_energy_eV_per_atom": -0.819, "structure_is_from": "the Materials Project"}, {"formula": "LaSi", "space_group": "Cmcm", "share_of_atoms": 0.4, "formation_energy_eV_per_atom": -0.809, "structure_is_from": "the Materials Project"}], "energy_above_that_mixture_meV_per_atom": 9}, "notes_on_the_results": {"notes": ["The relaxed crystal is itself among the listed phases, one from OQMD.", "The magnetic order is undecided, since the lowest states are too close to rank with confidence."]}, "run_times": {"relaxation_and_ground_state": ["The learned potential PET-MAD, first guess at the structure, which DFT may not use (10 atoms): 13 s on 4 vCPUs (AMD EPYC).", "r²SCAN single point, 5 runs (10 atoms): from 17 s (160 k-points, light settings) to 55 s (160 k-points, spin-polarised, light settings) on 4 vCPUs (AMD EPYC), summing to 2.6 min.", "r²SCAN single point, 11 runs (spin-polarised): from 17 s (20 atoms, 80 k-points, light settings) to 84 s (40 atoms, 96 k-points, light settings) on 16 vCPUs (AMD EPYC), summing to 6.0 min.", "r²SCAN relaxation, 2 runs (spin-polarised, 5 steps): 27 s (10 atoms, 243 k-points) and 74 s (20 atoms, 240 k-points) on 16 vCPUs (AMD EPYC).", "r²SCAN single point with band energies (10 atoms, 480 k-points, bands at 177 k-points, spin-polarised): 40 s on 16 vCPUs (AMD EPYC).", "Together these used 2.4 vCPU-hours."]}}